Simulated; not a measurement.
{"formula": "In2O3", "space_group": "R-3c", "property": "Bader charges", "method": {"name": "r²SCAN, with Bader's analysis of the density", "program": "our DFT code", "known_error": "In our tests on over 100 crystals, our DFT code's and VASP's mean charges of an element differed by 0.01 e in the median, and by about 0.3 e at most, in perchlorates, where our DFT code's match a calculation with all the electrons."}, "notes": ["A Bader charge is not an oxidation state: in a salt it's usually smaller, and in an alloy it also counts how the atoms share the space.", "Our own script averages the atoms' charges, and gives any maximum of the density on a bond between two like atoms of a non-metal or metalloid to those atoms.", "The remaining notes are on the crystal's structure and ground state.", "The measured crystal that matches it was made under high pressure, and may be only metastable at normal pressure.", "A real form can lie above another if it is made at high pressure or temperature. DFT can also misrank two forms, as r²SCAN puts rutile above anatase, and hcp Co above bcc.", "The gap of an oxide of Zn, Cd, In or tetravalent Sn in r²SCAN is often half the real one."], "caution": "The crystal's structure or ground state is in some doubt; see the notes after the results.", "values": {"mean_charges_e": {"In": 1.95, "O": -1.3}, "mean_basin_volumes_Å3": {"In": 12.0, "O": 13.2}}, "structure": {"cell": {"a": 5.508, "c": 14.559}, "sites": [["In", "12c", 0, 0, 0.1429], ["O", "18e", 0.2966, 0, 0.25]], "relaxed_in": "r²SCAN", "starting_structure": "a measured one from the Crystallography Open Database"}, "ground_state": {"method": "r²SCAN", "program": "our DFT code", "energy_above_hull_meV_per_atom": 21, "magnetic_order": "none"}, "notes_on_the_results": {"notes": ["The remaining notes are on the crystal's structure and ground state.", "The crystal lies 21 meV per atom above another structure of this formula, a measured one (COD 2310009) in space group Ia-3."]}, "run_times": {"this_property": ["Our DFT code, r²SCAN single point with Bader charges (10 atoms, 7×7×7 k-mesh): 6 s on 4 vCPUs (AMD EPYC)."]}}